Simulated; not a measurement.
{"formula": "ScAuIn", "space_group": "P-62c", "property": "optical response and colour of a metal", "method": {"name": "r²SCAN", "program": "dft", "known_error": "In our tests on 21 metals, its reflectance near 633 nm missed the measured one by 4 percentage points in the median, but by 19 to 28 in copper, TiN and AuAl₂, and in an earlier test by 38 in VN."}, "notes": ["The spectrum is that of independent particles, without local fields or spin–orbit coupling. The free electrons' damping isn't calculated, but taken as 0.1 eV. The transitions between bands are smeared by 0.1 eV, and their lifetimes, which would smooth peaks and dips, are left out.", "A reflectance is a flat surface's at normal incidence, and the colour is that of its mirror reflection in daylight. They and ε are means over polarisations. The film is free-standing and has that mean ε, and the sunlight is AM1.5G. The sphere is far smaller than the wavelength, and a value for a range is a mean over photon energy. The dip is the lowest clear local minimum from 390 to 750 nm, and its place is only rough.", "r²SCAN puts the filled d bands of Au too high, so any transitions from them begin too low, in a true metal by some tenths of an eV.", "The lowest plasmon is taken as the first energy at which ε₁ rises through zero with an ε₂ under 2, or under 5 if that zero is sharp. The strongest peak of energy loss can lie far higher. Over 8 eV ε₁ often grazes zero, so the plasmon can be many eV wide, and another zero could have counted. Its energy hasn't been tested against measurement."], "caution": "The crystal's structure or ground state is in some doubt; see the notes after the results.", "structure": {"cell": {"a": 7.636, "c": 7.262}, "sites": [["Sc", "6h", 0.0166, 0.4038, 0.25], ["Au", "2b", 0, 0, 0.25], ["Au", "4f", "1/3", "2/3", 0.5338], ["In", "6g", 0.7247, 0, 0]], "relaxed_in": "r²SCAN", "starting_structure": "a guess, made by putting other elements into another crystal's structure, and relaxing or resizing it with learned potentials"}, "values": {"unscreened_plasma_energy_of_free_electrons_eV": 1.69, "least_unscreened_plasma_energy_over_polarisations_eV": 1.07, "polarisation_of_plasmon_and_onset": "along c", "lowest_plasmon_eV": 11.77, "interband_onset_eV": null, "reflectance_percent": {"450 nm": 44, "550 nm": 57, "633 nm": 57, "650 nm": 56}, "permittivity_at_633_nm": {"ε1": 0.44, "ε2": 26}, "dip_in_reflectance": {"wavelength_nm": 440, "reflectance_percent": 43}, "interband_ε2": {"0.5 eV": 25, "0.75 eV": 21, "1 eV": 34, "1.25 eV": 44, "1.5 eV": 37, "2 eV": 25, "3 eV": 20, "5 eV": 7.4}, "colour_CIELAB": {"L*": 80, "a*": -3, "b*": 10, "C*": 10}, "sunlight_absorbed_by_an_opaque_piece_percent": 43, "daylight_through_a_10_nm_film_percent": 21, "width_of_hyperbolic_range_eV": 0.0, "absorption_of_a_small_sphere_in_water_um2_per_um3": {"400 to 700 nm": 14, "700 to 1350 nm": 3.5}, "mean_interband_ε2_from_800_to_2500_nm": 32}, "ground_state": {"method": "r²SCAN", "program": "dft", "energy_above_hull_meV_per_atom": 0, "magnetic_order": "none"}, "notes_on_the_results": {"notes": ["The free electrons' plasma energy is 1.69 eV (1.1 across c and 2.5 along c). The plasmon is given for light polarised along c, where the crystal conducts best. That polarisation's ε₁ first rises through zero at 0.65 eV, but with an ε₂ of 39 that is too damped to count as a plasmon. The lowest zero that is sharp, or has little loss, is the plasmon at 11.77 eV.", "Up to 8 eV, the mean ε₂ of the transitions between bands has local peaks of 46 at 1.3 eV and 19 at 3.0 eV. For light polarised along c, the ε₂ of the transitions between bands is already over 1 at 0.3 eV, the lowest energy that is looked at, so no onset is given. A clear window, in which it stays under 1 just above the plasmon, is looked for only where the plasmon lies under 5 eV.", "At 633 nm, by axis, ε is −0.69 + 30i across c and 2.7 + 17i along c. Depending on the polarisation, it reflects 60% across c and 49% along c, a contrast of 11 points.", "Between 0.5 and 5 eV, a small sphere of it in water absorbs with its most prominent peak at 2.68 eV, where its cross-section for each volume is 19 μm² per μm³ and ε is 1.1 + 13i for the polarisation that absorbs most. By 5 eV that cross-section has risen further, to 67. The sphere's plasmon needs ε₁ near −3.5 and a small ε₂.", "From 1.26 eV to 1.84 eV, ε₁ is negative for one polarisation and positive for another, and that is the widest of several such stretches. But to count as hyperbolic it has to be larger in size than ε₂ in both, and no such range is 0.05 eV wide. Within that stretch it comes nearest at 1.44 eV, where ε is 11 + 46i across c and −6.2 + 29i along c.", "The remaining notes are on the crystal's structure and ground state.", "Learned potentials relaxed some other structures of this formula and put them higher, and DFT didn't calculate them, so one may still be lower."]}, "run_times": {"this_property": ["r²SCAN single point with independent-particle optics (18 atoms, 6×6×6 k-mesh, 265 bands, k·p interpolation between the k-points): 3.1 min on 4 vCPUs (AMD EPYC)."]}}